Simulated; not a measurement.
{"formula": "Rb2MoAs2O9", "space_group": "P-1", "property": "refractive index and optical absorption", "method": {"name": "r²SCAN by independent particles, moved to HSE06's gap, without excitons, local fields, phonons or spin–orbit coupling", "program": "dft", "known_error": "In our tests on 54 crystals with direct gaps over 1.2 eV, it missed the refractive index measured below the gap by 3% on average, while Abbe numbers were about a quarter too high, and absorption near the edge was often only half the measured."}, "notes": ["The onsets share the error of HSE06's gap. In our tests on 35 oxides of early transition metals to which it gave over 4 eV, HSE06's gap was always wider than the measured one, mostly an edge of absorption, by 1.0 eV on average.", "Coordinates of k are in the reciprocal axes of the conventional cell.", "The remaining notes are on the crystal's structure and ground state.", "In a wide-gap oxide of Ti, V, Nb, Ta, Mo or W, the gap in r²SCAN is typically 0 to 15% below the measured edge of absorption, by our tests."], "values": {"refractive_index_at_long_wavelengths": 1.76, "electronic_permittivity": 3.09, "refractive_index_at_589_nm": 1.79, "refractive_index_at_589_nm_by_polarisation": {"at 17° from c": 1.74, "at 6° from a": 1.78, "at 33° from b": 1.86}, "birefringence_at_long_wavelengths": 0.111, "birefringence_at_589_nm": 0.122, "abbe_number": 30, "onset_of_direct_absorption_at_1_per_μm_eV": 4.35, "onset_above_band_gap_eV": 0.03, "onset_of_direct_absorption_at_10_per_μm_eV": 4.7, "direct_absorption_at_589_nm_per_μm": 0, "efficiency_of_an_ideal_solar_cell_0.5_μm_thick_by_direct_absorption_percent": 0.0}, "structure": {"cell": {"a": 7.638, "b": 7.589, "c": 9.003, "alpha": 70.05, "beta": 76.91, "gamma": 88.49}, "sites": [["Rb", "2i", 0.0723, 0.2618, 0.1588], ["Rb", "2i", 0.1888, 0.3249, 0.6252], ["Mo", "2i", 0.4286, 0.7295, 0.7511], ["As", "2i", 0.314, 0.8506, 0.4028], ["As", "2i", 0.329, 0.6694, 0.1383], ["O", "2i", 0.1114, 0.7488, 0.4788], ["O", "2i", 0.1228, 0.7109, 0.1175], ["O", "2i", 0.2734, 0.5417, 0.8378], ["O", "2i", 0.2941, 0.9166, 0.7273], ["O", "2i", 0.3292, 0.0838, 0.3535], ["O", "2i", 0.3486, 0.4492, 0.2611], ["O", "2i", 0.419, 0.8185, 0.2182], ["O", "2i", 0.4578, 0.7379, 0.5219], ["O", "2i", 0.4862, 0.7215, 0.9582]], "relaxed_in": "r²SCAN", "starting_structure": "a calculated one from the Materials Project"}, "ground_state": {"method": "r²SCAN", "program": "dft", "energy_above_hull_meV_per_atom": 0, "magnetic_order": "none"}, "notes_on_the_results": {"notes": ["Every transition is moved up by 1.20 eV, which makes the least direct gap 4.35 eV, as in HSE06. The band gap in HSE06 is 4.33 eV, and without phonons nothing is absorbed between the two.", "The transition across r²SCAN's least direct gap, at the zone-boundary point k = (0.5, 0.5, 0.5), is weak: its Kane energy 2|p|²/m is 0.07 eV, as a mean over polarisations. The first transition at that point whose mean Kane energy is 1 eV or more lies 1.64 eV higher.", "The polarisations' onsets lie close together: their spread, from where one reaches 1 per μm to where all do, is 0.07 eV.", "Up to 11 eV, the mean ε₂, smoothed, has 5 peaks, of which the lowest in energy and the most prominent are 0.74 at 4.7 eV, 3.1 at 6.0 eV, 2.4 at 8.1 eV and 2.8 at 9.6 eV."]}, "run_times": {"this_property": ["HSE06 single point with band energies (28 atoms, 18 k-points, bands at 7 k-points): 62 s on 16 vCPUs (AMD EPYC).", "r²SCAN single point with independent-particle optics, 2 runs (28 atoms, 36 k-points): 24 s (1 k-point for the optics, 58 empty bands) and 6.0 min (106 empty bands) on 16 vCPUs (AMD EPYC).", "Together these used 2.0 vCPU-hours."]}}